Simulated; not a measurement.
{"property": "adsorption energy", "adsorbate": "N2", "adsorbate_name": "nitrogen", "adsorbate_formula": "N2", "surface": "bare wurtzite ZnO(10-10)", "series": ["Adsorption of light diatomic gases on bare wurtzite ZnO(10-10), changing the molecule", "Adsorption of N2 on the bare nonpolar faces of hexagonal semiconductors, changing the compound", "Adsorption of N2 on bare oxides, changing the oxide", "Adsorption of N2 on wurtzite ZnO(10-10), changing how the surface is ended"], "definition": "The energy of the slab with one adsorbate, less those of the relaxed clean slab and the free adsorbate, so that a negative one means binding. It has no zero-point, thermal or spin–orbit term.", "method": "Plane-wave PAW DFT, with a dipole correction and Gaussian smearing of 0.01 eV, extrapolated to none. r²SCAN+rVV10 relaxed the slabs at a cutoff of 570 eV with the Γ point. rev-vdW-DF2, RPBE-D3, HSE06-D3 and ωB97M-V are self-consistent single points on those structures, at 510 eV (570 for ωB97M-V). D3 is the dftd3 library's, with zero damping for RPBE and Becke–Johnson damping for HSE06. The free adsorbate is in a box, at Γ. The DFT code's cutoffs are the middle of a smooth edge, and its single points have its search for lower electronic states. The slab's runs have no spin, and that with the adsorbate was tested for a magnetic state.", "slab": "The slab was cut from the bulk crystal, with 4 bilayers, of which the lowest 2 are held. Its back is bare and relaxed. Its cell has 64 Zn and 64 O, and one adsorbate on one side, which is 0.75 per nm².", "search": "The learned potential PET-MAD with D3 proposed poses from 80 starts and 24 further moves. DFT took a few steps in 7 trials, and went on to relax 4. The search was for the whole molecule, and didn't look for its reactions, whose products may lie much lower. Starts were put in contact, so a barrier may lie between the gas and a structure here.", "known_errors": "Against 25 measured energies of small molecules on bare MgO, TiO₂ and ZnO, r²SCAN+rVV10 passed our check. It missed them by 0.12 eV on average (20% of their mean), always binding too strongly, and changes between like cases by 0.08 eV (23%). The other methods' errors in the energies were 9% in rev-vdW-DF2, 17% in RPBE-D3, 24% in HSE06-D3 and 19% in ωB97M-V. In 76 adsorptions of molecules on silicon and, less often, its oxide and nitride, mostly weak ones, the mean differences from our values corrected to CCSD(T) were 8% (0.05 eV) for r²SCAN+rVV10, 10% for rev-vdW-DF2, 12% for ωB97M-V, 15% for RPBE-D3 and 17% for HSE06-D3. In 70 random cases, two searches that were at least as thorough as this one differed by over 0.05 eV in five (by up to 1.2 eV, or about 50%), and in a sixth only one of them found a minimum with the molecule whole. So a lower structure is missed in a few per cent or more. In 25 cases, 1.3 to 2 times the area moved the energy by 0.02 eV on average (1%), and 0.19 at most. In 27 cases on nine crystalline faces, a slab half as thick again moved it by 0.01 eV on average (1%) and 0.08 at most, but on rutile TiO₂(110) the thickness moved it by up to 0.3 eV (12%).", "adsorption_energy_eV": {"r²SCAN+rVV10": -0.31, "rev-vdW-DF2": -0.22, "RPBE-D3": -0.19, "HSE06-D3": -0.27, "ωB97M-V": -0.28}, "agreement": "The 5 functionals agree on the sign. They span 0.12 eV, or 39% of r²SCAN+rVV10's value.", "in_r²SCAN+rVV10": {"geometry": {"about": "A bond here is a distance within 0.4 Å of the sum of two covalent radii, or 0.3 Å with H.", "binding": "1 of its N is bonded to 1 Zn of the surface.", "bonds_to_the_surface": {"adsorbate N to surface Zn (which had bonds to 3 O)": {"ang": [2.32], "bond_index_ICOBI": [0.1]}}, "height_of_its_lowest_N_over_the_outermost_O_ang": 1.87, "its_most_changed_bonds_free_and_adsorbed_ang": {"N–N": [[1.092, 1.092]]}, "largest_move_in_the_slab_but_for_H_ang": {"Zn": 0.14}, "shortest_distance_to_its_periodic_images_ang": 9.98}, "parts_of_the_energy_eV": {"straining_the_slab": 0.03, "straining_the_adsorbate": 0.0, "joining_the_two_in_those_shapes": -0.34}, "rVV10's_term_within_the_whole_eV": -0.11, "bader_charges_e": {"net_on_the_adsorbate's_atoms": 0.01, "at_its_closest_bonds_before_and_after": {"adsorbate N": [0.0, -0.08], "surface Zn (which had bonds to 3 O)": [1.25, 1.29]}}, "dipole_of_the_free_adsorbate_debye": 0.0, "shift_of_the_vacuum_level_on_adsorption_eV": -0.22, "vibrations": {"about": "Harmonic and unscaled. The slab is fixed but for atoms bonded to the adsorbate (unless 6.5 or more times as heavy as their partner), so some modes are partly the slab's. The zero-point change is with all of it fixed. The adsorbed list has only modes with over 12% of their kinetic energy on the adsorbate. Modes against the surface are rough, and those under 100 cm⁻¹ aren't listed.", "free_per_cm": [2430], "adsorbed_per_cm": [2430, 144, 129, 122, 114], "change_of_zero_point_energy_on_adsorption_eV": 0.03}, "structure": {"about": "In Å, from the slab's nearest atom, with z along the outward normal.", "cell_ang": [[12.903, 0.0, 0.0], [0.0, 10.392, 0.0], [0.0, 0.0, 26.0]], "adsorbate": ["N -0.04 -1.47 3.08", "N -0.01 -1.02 2.09"], "nearest_atoms_of_the_slab": ["Zn 0.00 0.00 0.00", "O 0.00 -3.34 0.22", "O -1.61 -0.77 -0.74", "O 1.61 -0.77 -0.74", "O 0.00 1.84 0.22", "Zn -1.61 -2.74 -0.61", "Zn 1.61 -2.74 -0.61", "Zn -3.22 0.05 -0.15", "Zn 3.22 0.05 -0.14", "O -3.22 -3.35 0.22"]}}, "orbital_levels_from_the_vacuum_eV": {"about": "A thin slab's edges differ from a thick crystal's, and may be those of either face. An empty level within 1.2 eV of the vacuum is left out.", "r²SCAN+rVV10": {"clean_slab_over_the_whole_zone": {"highest_filled": -5.9, "lowest_empty": -4.64}, "free_adsorbate": {"highest_filled": -10.7, "lowest_empty": -1.54}, "with_the_adsorbate_on_the_mesh": {"highest_filled": -5.68, "lowest_empty": -4.41, "shares_of_those_on_the_adsorbate": [0.0, 0.0]}}, "HSE06": {"clean_slab_over_the_whole_zone": {"highest_filled": -6.7, "lowest_empty": -4.16}, "free_adsorbate": {"highest_filled": -11.78}, "with_the_adsorbate_on_the_mesh": {"highest_filled": -6.49, "lowest_empty": -3.93, "shares_of_those_on_the_adsorbate": [0.0, 0.0]}}}, "runs_below": "They are those on the slab with its adsorbate, and any that ran out of memory. The references' had like inputs, and are left out with their warnings. The first steps were stopped after six on purpose, which the DFT code can call a failure.", "run_times": ["search for poses with the learned potential PET-MAD-S 1.6.0 and D3 (130 atoms): 907 s on 16 vCPUs (Intel Xeon).", "r²SCAN+rVV10 first steps from several poses in the DFT code, 2 runs (130 atoms): 656 to 770 s each on 8 vCPUs (Intel Xeon).", "r²SCAN+rVV10 relaxation, 4 runs (130 atoms): 122 to 210 s each on 8 vCPUs (AMD EPYC, Intel Xeon).", "r²SCAN+rVV10 forces at displaced structures, for vibrations, in the DFT code (130 atoms): 833 s on 8 vCPUs (Intel Xeon).", "r²SCAN+rVV10 single point (130 atoms): 194 s on 8 vCPUs (AMD EPYC).", "rev-vdW-DF2 and RPBE single points (130 atoms): 36 s on 8 vCPUs (AMD EPYC).", "HSE06 single point (130 atoms): 480 s on 8 vCPUs (Intel Xeon).", "ωB97M-V single point (130 atoms): 1,005 s on 8 vCPUs (AMD EPYC)."]}